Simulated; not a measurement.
{"formula": "La2W2O9", "space_group": "P-1", "property": "point defect", "of": {"defect": "Zr on La's site", "site": ["La", "2i", 0.3427, 0.8486, 0.742]}, "method": {"name": "HSE06 supercell at one k-point, with the atoms held where r²SCAN left them after a search in PBEsol, and corrected for its size", "program": "VASP 6.6.1, with our DFT code for the band gap and the permittivities, and pydefect 0.10.1 for the correction", "known_error": "Twenty donors' levels were 0.13 eV from measured ones on average, but the eight deeper than 0.1 eV were 0.3 off and the worst 1.2."}, "notes": ["Charges from +1 to −1 were calculated, in a supercell of 78 atoms whose images lie 9.7 Å apart. There, at one mean-value k-point, away from Γ, VASP relaxed nine defect structures with PBEsol, and then, with r²SCAN, the best at each charge that the defect held. A relaxation stops, often at its first step in the second functional, once it is predicted to gain under 4 meV more in the first or 8 meV in the second, and that gain is counted. One that runs out of steps may have up to 50 meV left. The size correction (after Kumagai and Oba) uses a static permittivity of 15 to 39 by axis. Of two sites it is on the one that is lowest at a charge of +1, by 0.83 eV in PBEsol. Its other charges were started only there, and on another site its levels may differ.", "In such a compound of W, HSE06's gap may be too wide as well as too narrow, and the levels' depths err with it.", "The remaining notes are on the crystal's structure and ground state.", "In a wide-gap oxide of Ti, V, Nb, Ta, Mo or W, the gap in r²SCAN is typically 0 to 15% below the measured edge of absorption, by our tests."], "caution": "Some of these results are doubtful; see the notes after them.", "structure": {"cell": {"a": 7.048, "b": 7.292, "c": 7.304, "alpha": 70.42, "beta": 83.41, "gamma": 84.98}, "sites": [["La", "2i", 0.124, 0.4123, 0.2708], ["La", "2i", 0.3427, 0.8486, 0.742], ["W", "2i", 0.2219, 0.9385, 0.2711], ["W", "2i", 0.3435, 0.3543, 0.7971], ["O", "2i", 0.0091, 0.0955, 0.2288], ["O", "2i", 0.1581, 0.7459, 0.4909], ["O", "2i", 0.1545, 0.354, 0.65], ["O", "2i", 0.1818, 0.5282, 0.9038], ["O", "2i", 0.2275, 0.8181, 0.0887], ["O", "2i", 0.3127, 0.0899, 0.4166], ["O", "2i", 0.3564, 0.1973, 0.0544], ["O", "2i", 0.4786, 0.4649, 0.292], ["O", "2i", 0.4873, 0.1542, 0.7233]], "relaxed_in": "r²SCAN", "starting_structure": "a measured one from the Crystallography Open Database"}, "values": {"host_band_gap_eV": 4.49, "stable_charges": [1, 0], "further_charges_may_be_stable": true, "transition_levels": [{"charges": "+1/0", "above_valence_band_eV": 3.77, "below_conduction_band_eV": 0.72}]}, "ground_state": {"method": "r²SCAN", "program": "our DFT code", "energy_above_hull_meV_per_atom": 0, "magnetic_order": "none"}, "notes_on_the_results": {"notes": ["VASP then ran HSE06 on two of the defect's structures and on the perfect cell, with the atoms held. Those are the states that were stable in r²SCAN or might become so, and the hybrid hasn't tested any other charge. The valence-band top is the perfect cell's highest level, moved by r²SCAN's step from its k-point to the true top, and the gap of 4.5 eV is HSE06's by our DFT code. These values leave out spin–orbit coupling, which narrows the ground state's gap by 0.02 eV.", "As the Fermi level rises through the gap, the defect's charge goes from +1 to 0. (+1/0) lies 3.77 eV above the valence-band top and 0.72 eV below the conduction-band bottom. No negative state was found to be stable in the gap (but no starting structure put a second electron into the first one's distortion).", "Counting from the valence-band top, the study from r²SCAN's energies, in the same gap, has (+1/0) at 3.60 eV. That study's energy at a charge of 0 isn't plain r²SCAN's, whose self-interaction tends to spread a carrier. The trapped electron's energy is taken from its orbital, as calculated in the same structure without that carrier.", "At a charge of +1, it has 9 O at 2.19 to 2.64 Å, where La had 9 O at 2.46 to 2.69 Å. At a charge of 0, with one unpaired electron and 79% of the atoms' spin on one W, it has 9 O at 2.18 to 2.83 Å, where La had 9 O at 2.46 to 2.69 Å.", "With self-interaction taken out, the study in r²SCAN traps an electron 0.89 eV from the conduction-band bottom, at a charge of 0. Methods can differ by half an eV or more on such a carrier, even on one structure.", "Where Zr has a partly filled d or f shell, its levels are less sure, since its structures and spins are r²SCAN's, and a hybrid too can misplace such a shell. At a charge of −1 the extra electrons spread widely from each of the search's usual starting structures that settled in PBEsol, whose conduction band lies too low. A DX centre isn't ruled out.", "Places off the site weren't searched at a charge of +1, and so small an ion may lie lower at one. Only the nearest neighbours are listed, so longer bonds may be left out.", "Another form of this crystal is 4 meV per atom lower, so this one may be unstable to a distortion that this supercell can't hold."]}, "run_times": {"this_property": ["Our DFT code, r²SCAN single point (26 atoms, 36 k-points): 26 s on 4 vCPUs (Intel Xeon Platinum 8259CL).", "Our DFT code, HSE06 single point with band energies (26 atoms, 3×3×3 k-mesh, bands at 1 k-point): 2.2 min on 16 vCPUs (AMD EPYC).", "Our DFT code, r²SCAN single point with band energies (26 atoms, 60 k-points, bands at 4 k-points): 65 s on 4 vCPUs (Intel Xeon Platinum 8259CL).", "Our DFT code, r²SCAN DFPT Γ-point phonons, permittivity and Born charges with their ground state (26 atoms, 36 k-points, further k-points of its own for the field's response): 6 s on one H100 GPU.", "pydefect, finite-size charge corrections, 17 runs: 1 to 6 s each on 4 vCPUs, summing to 56 s.", "Its runs, timed or not, include those on the perfect crystal, and the semilocal search for the defect's structures."]}}